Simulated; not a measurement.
{"formula": "Ba3GeS5", "space_group": "Pnma", "property": "an insulator's quasiparticle gap, as photoemission measures it", "method": {"name": "a repeat of G₀W₀, starting from the crystal as relaxed in r²SCAN+rVV10", "program": "VASP 6.6.1", "settings": {"start": "r²SCAN"}, "as_run": ["VASP couldn't repeat G₀W₀ from r²SCAN. Its runs for the basis gave no result. GW on this cell needed more memory than we give it."], "the_first_calculation_in_general": "One step of many-body perturbation theory corrects a starting functional's band edges for screened exchange and correlation. Excitons, phonons and spin–orbit coupling, which usually lower absorption edges, are left out. Started from r²SCAN it averaged 0.1 eV above 24 simple solids' measured gaps, and started from HSE06 0.3, scattering by 0.2. From r²SCAN, shallow filled d levels left gaps too narrow, by 1.4 eV in CuCl and 0.5 in ZnO, probably partly because our basis is incomplete. Our DFT code calculates the quasiparticle levels. Our own scripts extrapolate them in plane waves and k-points, interpolate the corrections onto the crystal's denser bands, and for heavy atoms may estimate spin–orbit coupling from its effect in r²SCAN."}, "structure": {"cell": {"a": 12.001, "b": 9.564, "c": 8.599}, "sites": [["Ba", "4c", 0.0203, 0.25, 0.1128], ["Ba", "8d", 0.182, 0.0179, 0.5761], ["Ge", "4c", 0.4008, 0.25, 0.8054], ["S", "4c", 0.2188, 0.25, 0.8493], ["S", "4c", 0.2657, 0.25, 0.3182], ["S", "4c", 0.4988, 0.25, 0.0201], ["S", "8d", 0.0557, 0.5593, 0.1801]], "relaxed_in": "r²SCAN+rVV10", "starting_structure": "a measured one from the Crystallography Open Database"}, "values": {}, "notes_on_the_results": {"notes": ["VASP couldn't repeat G₀W₀ from r²SCAN. Its runs for the basis gave no result. GW on this cell needed more memory than we give it.", "On its main run's k-points VASP gives 3.85 eV and our DFT code 3.84. VASP's figure is set aside, since the two codes' PAW files differ in so small a basis."]}, "run_times": {"this_calculation": ["VASP, G₀W₀@r²SCAN quasiparticle energies with their ground state (36 atoms, 1 k-point, 2,400 bands, 100 eV screening cutoff): 29 min on 60 vCPUs (Intel Xeon).", "VASP, G₀W₀@r²SCAN quasiparticle energies with their ground state, out of memory (36 atoms, 1 k-point, 165 eV screening cutoff): 73 s on 60 vCPUs (Intel Xeon).", "Together these used 30 vCPU-hours."]}}